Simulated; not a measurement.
{"formula": "C14H15BrO4S", "space_group": "P-1", "property": "orbital make-up of the electronic states", "method": {"name": "r²SCAN+rVV10, with Löwdin's projections of the states", "program": "our DFT code", "known_error": "In our tests on 61 crystals, our DFT code and VASP agreed within 0.05 eV on a centre and 1 point on a share nine times in ten, but another choice of orbitals often changes a share by 10 to 60% of itself, and typically moves a centre by 0.1 eV, or by 0.3 for an early metal's d and 0.7 for a metal's p."}, "notes": ["Our DFT code projects the states on free atoms' orbitals, made orthogonal by Löwdin's method, and our own script averages over energy, so counts and shares are approximate.", "A shell's centre is the mean energy of the middle 80% of its filled states, over all its element's atoms, and its marks are the means around their 10% and 90% points. Its count includes its share of the bonds, so a formally empty shell has one too.", "What a shell has below the lowest energy that is counted, as in the 2s bands of N, O and F, is left out, so its count can be short.", "Energies are from the valence-band top, and states are counted down to −12 eV. A shell may have gaps between its marks, so its centre is a mean and needn't be a level. Weight in a distant band can pull a mark far out, and the centre too.", "The shares of the highest filled and the lowest empty state are means over any states that are degenerate with them. Those within 0.3 eV can differ, since a flatter band nearby can outweigh that state.", "The rest of the states lies in shells that aren't named, such as most elements' outer s, or in no orbital, as between the atoms.", "These states are calculated without spin–orbit coupling, which would split Br 4p.", "The remaining notes are on the crystal's structure and ground state.", "In a crystal of molecules, the gap in r²SCAN+rVV10 was typically 35 to 45% narrower than by G₀W₀ in our tests."], "values": {"filled_shells": {"C 2p": {"electrons_per_atom": 2.8, "centre_eV": -5.0, "lower_mark_eV": -9.0, "upper_mark_eV": -1.4}, "H 1s": {"electrons_per_atom": 0.7, "centre_eV": -5.27, "lower_mark_eV": -9.6, "upper_mark_eV": -2.7}, "O 2p": {"electrons_per_atom": 4.4, "centre_eV": -4.07, "lower_mark_eV": -8.2, "upper_mark_eV": -1.0}, "S 3p": {"electrons_per_atom": 2.8, "centre_eV": -4.84, "lower_mark_eV": -8.6, "upper_mark_eV": -0.6}, "Br 4p": {"electrons_per_atom": 5.0, "centre_eV": -2.36, "lower_mark_eV": -5.3, "upper_mark_eV": -0.8}}, "shares_within_0.3_eV_of_the_valence_band_top_percent": {"C 2p": 38, "O 2p": 35, "S 3p": 13, "Br 4p": 4, "H 1s": 2, "the rest": 8}, "shares_within_0.3_eV_of_the_conduction_band_bottom_percent": {"C 2p": 86, "O 2p": 5, "H 1s": 2, "S 3p": 1, "the rest": 6}, "shares_of_the_highest_filled_state_percent": {"O 2p": 40, "C 2p": 36, "S 3p": 15, "H 1s": 2, "the rest": 8}, "shares_of_the_lowest_empty_state_percent": {"C 2p": 85, "O 2p": 4, "H 1s": 2, "S 3p": 1, "Br 4p": 1, "the rest": 7}}, "structure": {"cell": {"a": 8.605, "b": 9.441, "c": 9.815, "alpha": 73.27, "beta": 81.37, "gamma": 64.9}, "sites": [["C", "2i", 0.0276, 0.0843, 0.2637], ["C", "2i", 0.0439, 0.3815, 0.7285], ["C", "2i", 0.1195, 0.9635, 0.7344], ["C", "2i", 0.1433, 0.2006, 0.7481], ["C", "2i", 0.1461, 0.0573, 0.1334], ["C", "2i", 0.1564, 0.4694, 0.6998], ["C", "2i", 0.2627, 0.4788, 0.7836], ["C", "2i", 0.286, 0.6158, 0.5579], ["C", "2i", 0.336, 0.7087, 0.4387], ["C", "2i", 0.351, 0.573, 0.6932], ["C", "2i", 0.4585, 0.7608, 0.457], ["C", "2i", 0.477, 0.622, 0.7112], ["C", "2i", 0.4736, 0.2845, 0.4088], ["C", "2i", 0.4779, 0.2537, 0.9859], ["H", "2i", 0.0264, 0.788, 0.7365], ["H", "2i", 0.0345, 0.6017, 0.1732], ["H", "2i", 0.0455, 0.5716, 0.3571], ["H", "2i", 0.0976, 0.0165, 0.3623], ["H", "2i", 0.079, 0.1407, 0.0373], ["H", "2i", 0.1891, 0.9041, 0.8334], ["H", "2i", 0.1871, 0.9346, 0.1223], ["H", "2i", 0.2105, 0.9387, 0.6451], ["H", "2i", 0.2606, 0.0776, 0.1382], ["H", "2i", 0.2829, 0.7387, 0.3359], ["H", "2i", 0.4318, 0.6885, 0.0506], ["H", "2i", 0.4642, 0.4142, 0.1875], ["H", "2i", 0.5036, 0.8337, 0.3675], ["H", "2i", 0.4883, 0.1724, 0.9223], ["H", "2i", 0.5035, 0.8117, 0.9023], ["O", "2i", 0.0446, 0.1373, 0.7181], ["O", "2i", 0.1693, 0.5514, 0.5619], ["O", "2i", 0.2583, 0.5394, 0.0283], ["O", "2i", 0.2882, 0.1234, 0.7899], ["S", "2i", 0.262, 0.407, 0.9698], ["Br", "2i", 0.3031, 0.2122, 0.3907]], "relaxed_in": "r²SCAN+rVV10", "starting_structure": "a measured one from the Crystallography Open Database"}, "ground_state": {"method": "r²SCAN+rVV10", "program": "our DFT code", "energy_above_hull_meV_per_atom": 223, "magnetic_order": "none"}, "notes_on_the_results": {"notes": ["The remaining notes are on the crystal's structure and ground state.", "Its volume ends 7% smaller than in the measured structure from which it began. The calculation leaves out thermal and zero-point expansion."]}, "run_times": {"this_property": ["Our DFT code, r²SCAN+rVV10 single point with density of states (70 atoms, 36 k-points, 294-point k-mesh for the density of states): 4.8 min on 16 vCPUs (Intel Xeon)."]}}